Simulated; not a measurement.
{"what": "Modifying a surface, as before an etch: added Br, on bare Si(111), with adatoms and rest atoms (2×2)", "coverage": "4 Br atoms in the cell, which is 2.6 per nm², or 1/3 for each (1×1) cell of the unreconstructed face", "series": "The coverage changes, through 2, 4, 6, 8, 12, 16, 18 and 24 in the cell.", "method": "Plane-wave PAW DFT in our DFT code, with a smooth cutoff centred on 570 eV, a Γ-centred 3×3 mesh, a dipole correction, and Gaussian smearing of 0.02 eV, extrapolated to zero. Slabs and gases were relaxed in r²SCAN+rVV10. RPBE, rev-vdW-DF2 and HSE06 are single points on the r²SCAN+rVV10 structures and lattice, and of those only rev-vdW-DF2 has dispersion. The cell keeps the untreated lattice, so a modified layer can be strained. Energies have no zero-point, thermal or spin–orbit terms, and none is a barrier. Each slab's energy had a search for lower electronic states, spin-polarised ones included (a lighter one in HSE06). Each gas is the lowest of a few shapes, in each functional's own lowest spin, which needn't be the measured ground state.", "starting_surface": "H₁₂Si₇₅, over 153.5 Å². The slab was cut from the bulk crystal, with 3 bilayers, adatoms on T4 sites and an H-capped back. The lowest bilayer and its H are held. The (2×2) pattern is a model of the real face's larger 7×7 reconstruction.", "search": "Basin hopping with short anneals, on the learned potentials PET-MAD-XS and PET-MAD-S (1.6), which have no spin, tried 4,166 structures, with the added atoms on the surface, in its bonds and beneath it. The lowest structures at a neighbouring coverage (after a further search) and with other added elements were also tried here, first on a learned potential. The structure shown was missed by this coverage's own search, and made from the lowest with another element in the added one's place. The surface's own atoms could move, but none was added or lost. A structure didn't count if a molecule had come off, if two like added atoms had bonded, if one lay among the held atoms, or if it stood over 6 Å above the starting top. DFT calculated 17 of them and relaxed 11, with PET-MAD-S choosing the optimiser's steps. DFT ranked them without spin, apart from the few that had a search for lower states, and then tried 5 of the others again with spin. The lowest in this cell needn't be the real surface's form, nor one that it can reach.", "known_errors": "This kind's check against measurements passed for structures, and missed for energies and levels. In r²SCAN+rVV10, 25 bond lengths of adatoms on metals, Si and Ge were off by a mean 1.3% (0.03 Å), and the commonest site was right in all 30 layers, though for I on Ni(100) the lowest structure was a rebuilt one, and not the measured overlayer. It overbound H, O, Cl and I on metals by a mean 12% of the bond to the free atom (0.41 eV in 14 cases, against a mark of 8%), and by 28% in the four with a halogen. On those 14, rev-vdW-DF2 erred by 12% and RPBE by 5%. They take the lowest calculated coverage, which can be below the measured one. In r²SCAN+rVV10, eight changes of a work function, ionisation energy or electron affinity were off by a mean 38% (0.51 eV, against a mark of 25%), and 11 of 12 measured signs were right. The largest error was 87% (2.6 eV), for O on diamond, where the search found a rebuilt layer that the real surface needn't have. No binding energy was checked on a semiconductor. Against nine measured enthalpies of reactions among main-group gases, the bare electronic energies were off by a mean 2% (0.16 eV) in r²SCAN+rVV10, 8% in RPBE, 5% in rev-vdW-DF2 and 2% in HSE06. Against four of tungsten's fluorides, which also lack spin–orbit coupling, r²SCAN+rVV10 overbound by a mean 7% (0.9 eV). Removal energies haven't been checked against measurements, and aren't etch rates. They can jump by several eV between coverages, with how well the hole heals. Of about 1,600 whose remaining atoms another calculation also reached, a fifth were over 10% lower with the rest in its lowest known form. RPBE's removal energies can be far below the others'. In one test each on Si, TiN and HfO₂, relaxing the slabs in RPBE at its own volume raised them by 1, 5 and 19% (up to 0.65 eV), which closed under a fifth of that difference. A second search, twice as hard and from another seed, ended over 0.05 eV a cell above or below the first in 3 of 78 plain overlayers, and in 33 of 76 rebuilt layers. Those 33 differed by a median 3% of the mean reaction energy (0.04 eV), and four by over 10%. On the same structures and one k-point, VASP differed from our DFT code by a mean 0.7% in both 173 reaction energies (0.01 eV) and 100 removal energies (0.03 eV). Lower structures can still have been missed. A rebuilt layer's shift of levels depends on the structure that its search ended in, which all the methods share. In 76 such layers a second search moved it by a mean 22% (0.24 eV) in r²SCAN+rVV10, and by up to 2 eV, with a change of sign. It moved 78 plain overlayers' shifts by a mean 4%, and seven of those by 0.05 to 0.5 eV.", "lowest_structure_in_r²SCAN+rVV10": "Back bonds broken in the cell: 6. Added atoms that lie beneath a neighbour: 0. Atoms other than H, N, O, S and halogens that lie over 1.2 Å from the starting places that they best match: 2 Si (up to 3.8 Å). New bonds among the surface's own atoms: 5 Si–Si.", "reaction_energies_eV (negative is downhill)": [{"reaction": "1/2 Br₂(g) → Br(surface)", "mean_from_the_starting_surface": {"r²SCAN+rVV10": -2.53, "RPBE": -2.04, "rev-vdW-DF2": -2.29, "HSE06": -2.4}, "methods_on_its_sign": "they agree", "mean_from_2_to_4_in_the_cell": {"r²SCAN+rVV10": -2.49, "RPBE": -2.05, "rev-vdW-DF2": -2.27, "HSE06": -2.39}}, {"reaction": "Br(g) → Br(surface)", "mean_from_the_starting_surface": {"r²SCAN+rVV10": -3.7, "RPBE": -3.16, "rev-vdW-DF2": -3.53, "HSE06": -3.54}, "methods_on_its_sign": "they agree"}, {"reaction": "HBr(g) → Br(surface) + 1/2 H₂(g)", "mean_from_the_starting_surface": {"r²SCAN+rVV10": -2.01, "RPBE": -1.57, "rev-vdW-DF2": -1.85, "HSE06": -1.86}, "methods_on_its_sign": "they agree"}], "taking_off_an_atom": {"about": "The energy to take one atom of the surface into the gas, alone or with ligands from within 5 Å. PET-MAD-S ranked up to 12 unlike atoms that have enough within that reach, mostly with only their own and the nearest others, and DFT relaxed what the easiest of those left behind. That had no further search, so each value is an upper bound on its reaction's energy in this cell. A lone atom was taken from a modified site. Bonds and moves are net changes, since a like atom can drop into the hole. Only these products were tried.", "from_this_surface": [{"leaves_as": "SiBr(g)", "its_unpaired_electrons_in_r²SCAN+rVV10": 1, "energy_eV": {"r²SCAN+rVV10": 4.66, "RPBE": 4.19, "rev-vdW-DF2": 4.6, "HSE06": 4.51}, "methods_on_the_sign": "they agree", "bonds_cut": {"Si–Si": 3}, "its_ligands": "It had 1 of its 1 ligand already.", "atoms_tried": 10, "largest_move_of_the_rest_Å": 0.51}, {"leaves_as": "SiBr₂(g)", "its_unpaired_electrons_in_r²SCAN+rVV10": 0, "energy_eV": {"r²SCAN+rVV10": 4.46, "RPBE": 3.73, "rev-vdW-DF2": 4.37, "HSE06": 4.21}, "methods_on_the_sign": "they agree", "bonds_cut": {"Si–Si": 3, "Si–Br": 1}, "its_ligands": "It had 1 of its 2 ligands, and took 1 from other atoms.", "atoms_tried": 6, "largest_move_of_the_rest_Å": 0.49}], "from_the_starting_surface": [{"leaves_as": "Si(g)", "its_unpaired_electrons_in_r²SCAN+rVV10": 2, "energy_eV": {"r²SCAN+rVV10": 5.23, "RPBE": 4.85, "rev-vdW-DF2": 5.2, "HSE06": 5.11}, "methods_on_the_sign": "they agree", "bonds_cut": {"Si–Si": 4}, "atoms_tried": 5, "largest_move_of_the_rest_Å": 0.53}]}, "the_modified_layer": {"about": "All in r²SCAN+rVV10, as means over each group. For the surface's own atoms, two numbers are the values before and after the modification. Bonds are judged by distance. A back bond joins two of the starting surface's atoms, other than H and terminal groups, and counts as broken once it's 25% longer or another atom has gone into it. ICOHP (more negative for a stronger covalent bond, and not a bond energy) and the bond order ICOBI come from our DFT code's own, still provisional projection, and compare only between bonds of the same elements. Bader's charges are left out where their basins are in doubt. Löwdin's depend on the projection, and show only trends.", "added_atoms": [{"atoms": "4 Br, bonded to 1 Si", "height_over_those_Å": 2.24, "Bader_charge_e": -0.69, "Löwdin_charge_e": -0.17, "Br–Si": {"length_Å": 2.246, "ICOHP_eV": -6.13, "ICOBI": 0.9}}], "lowest_and_highest_added_atom_over_the_starting_top_Å": [1.11, 2.48], "mean_distance_to_the_nearest_like_added_atom_Å": {"Br": 4.17}, "the_surface's_atoms": [{"atoms": "4 Si, bonded to 1 Br of the added atoms", "rise_Å": 0.03, "Bader_charge_e": [0.05, 0.59], "change_of_Löwdin_charge_e": 0.29, "back_bonds_an_atom": {"before": 3.8, "kept": 2.5, "broken": 1.2, "new": {"Si": 0.5}}, "kept_back_bonds": {"to": "Si", "length_Å": [2.392, 2.378], "ICOHP_eV": [-5.09, -5.34], "ICOBI": [0.898, 0.898]}}], "broken_back_bonds_in_the_cell": 6, "the_cell's_net_and_summed_absolute_moments_μB": {"after": [0.0, 1.7]}}, "levels_eV": {"about": "The edges are the highest filled and lowest empty levels on the mesh, from the vacuum over the top face. The whole slab's are often states of its untreated back, so the upper half's take only levels with a third or more of their weight above about the starting slab's middle, and can jump by 1 eV or more as a level crosses that share. They are a thin slab's, which may be surface states, and aren't the bulk's ionisation energy or electron affinity.", "edges": {"r²SCAN+rVV10": {"before": {"whole_slab": [-5.07, -4.35], "upper_half": [-5.07, -4.35]}, "after": {"whole_slab": [-5.04, -4.43], "upper_half": [-5.04, -4.43]}}, "HSE06": {"before": {"whole_slab": [-5.21, -4.15], "upper_half": [-5.21, -4.15]}, "after": {"whole_slab": [-5.22, -4.31], "upper_half": [-5.22, -4.31]}}}, "rise_of_the_vacuum_level_over_the_held_atoms'_potential": {"r²SCAN+rVV10": 0.26, "RPBE": 0.27, "rev-vdW-DF2": 0.28, "HSE06": 0.34}}, "other_structures": {"others_that_r²SCAN+rVV10_relaxed_to_within_0.01_to_0.2_eV_a_cell": 0, "some_with_other_sites_or_bonds (which needn't be the next lowest)": [{"r²SCAN+rVV10_energy_above_this_one_eV_a_cell": 0.31, "added_atoms": "4 Br bonded to 1 Si. Broken bonds of the surface's own: 0."}, {"r²SCAN+rVV10_energy_above_this_one_eV_a_cell": 0.42, "added_atoms": "4 Br bonded to 1 Si. Broken bonds of the surface's own: 5. New ones: 4."}, {"r²SCAN+rVV10_energy_above_this_one_eV_a_cell": 0.56, "added_atoms": "4 Br bonded to 1 Si. Broken bonds of the surface's own: 3. New ones: 3."}]}, "structure": {"about": "Relaxed in r²SCAN+rVV10, in Cartesian Å, and without its 60 deepest atoms.", "cell": [[13.315, 0.0, 0.0], [-6.657, 11.531, 0.0], [0.0, 0.0, 29.0]], "added": ["Br 7.77 5.77 14.21", "Br -1.05 9.51 12.85", "Br 2.10 0.00 12.85", "Br 5.62 2.04 12.84"], "others": ["Si 1.12 5.75 12.01", "Si 11.08 0.00 12.01", "Si 7.77 5.78 11.97", "Si -1.10 9.58 10.60", "Si -4.47 11.53 10.60", "Si 5.56 1.95 10.60", "Si 2.14 3.99 10.57", "Si 9.04 0.00 10.57", "Si 8.77 7.50 10.56", "Si 12.06 1.76 10.56", "Si 2.15 7.48 10.56", "Si -0.90 5.73 10.55", "Si 5.41 9.78 10.55", "Si 5.80 5.80 10.55", "Si 8.78 4.08 10.55", "Si 4.44 7.68 9.97", "Si 11.09 3.85 9.97", "Si 7.69 9.57 9.91", "Si -2.21 7.61 9.91", "Si 7.83 1.97 9.90", "Si 4.45 3.92 9.90", "Si 1.17 9.56 9.90", "Si 1.04 1.95 9.90", "Si -2.22 11.53 9.86", "Si 1.13 5.73 9.38", "Si 11.06 0.00 9.38", "Si 7.78 5.79 9.31"]}, "run_times": ["r²SCAN+rVV10 relaxation of the starting surface in our DFT code, with other functionals' single points (87 atoms): 509 s on 16 vCPUs (AMD EPYC).", "r²SCAN+rVV10 relaxations of a gas in our DFT code, with other functionals' single points, 7 runs (1 to 3 atoms): 29 to 625 s each on 8 vCPUs (AMD EPYC).", "r²SCAN+rVV10 relaxations with the treatment undone, in our DFT code (87 atoms): 248 s on 16 vCPUs (AMD EPYC 9755).", "r²SCAN+rVV10 relaxations of the surfaces that products leave behind, in our DFT code, with other functionals' single points, 2 runs (86 to 89 atoms): 1,273 to 13,811 s each on 16 vCPUs (AMD EPYC, Intel Xeon 6975P-C).", "HSE06 single points in our DFT code, from r²SCAN+rVV10's states, 2 runs (87 to 91 atoms): 68 to 95 s each on one H100.", "basin hopping on the learned potentials PET-MAD-XS and PET-MAD-S (1.6), 4 runs (91 atoms): 547 to 1,094 s each on 16 vCPUs (AMD EPYC, Intel Xeon).", "r²SCAN+rVV10 relaxations of a coverage's candidates in our DFT code, with other functionals' single points, 3 runs (91 atoms): 2,720 to 4,802 s each on 16 vCPUs (AMD EPYC, Intel Xeon 6975P-C).", "relaxations with a learned potential, and not DFT, 3 runs (91 atoms): 1 to 2 s each on one shared H100.", "a look for atoms to remove, on the learned potential PET-MAD-S (1.6): 96 s on 16 vCPUs (AMD EPYC 9755)."]}